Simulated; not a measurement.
{"formula": "SrSi2", "space_group": "I4_1/amd", "property": "electric field gradients and quadrupole couplings", "method": {"name": "r²SCAN", "program": "dft", "known_error": "In our tests on 74 crystals, 83 quadrupole couplings of various elements lay typically 10% from the measured ones, and within 25% four times in five, though small ones can be far off."}, "notes": ["The gradients are for atoms at rest. Vzz is the tensor's principal value of largest size. A coupling is the size of eQVzz/h, for the isotope's tabulated quadrupole moment Q (Stone, IAEA, INDC(NDS)-0833, 2021).", "The remaining notes are on the crystal's structure and ground state.", "The measured crystal that matches it was made under high pressure, and may be only metastable at normal pressure.", "A real form can lie above another if it is made at high pressure or temperature. DFT can also misrank two forms, as r²SCAN puts rutile above anatase, and hcp Co above bcc."], "caution": "Some of these results are doubtful; see the notes after them.", "values": {"sites": {"Sr": {"Vzz_1e21_V_per_m2": -0.8, "asymmetry": 0.0, "Vzz_axis": "along c", "isotope": "87Sr", "quadrupole_coupling_size_MHz": 5.87, "highest_NQR_line_MHz": 0.978}, "Si": {"Vzz_1e21_V_per_m2": 4.13, "asymmetry": 0.8}}}, "structure": {"origin_choice": 2, "cell": {"a": 4.446, "c": 13.826}, "sites": [["Sr", "4a", 0, 0.75, 0.125], ["Si", "8e", 0, 0.25, 0.291]], "relaxed_in": "r²SCAN", "starting_structure": "a measured one from the Crystallography Open Database"}, "ground_state": {"method": "r²SCAN", "program": "dft", "energy_above_hull_meV_per_atom": 11, "magnetic_order": "none"}, "notes_on_the_results": {"notes": ["At Si, a coarser mesh of k-points may change the gradient by up to a quarter, or by 0.04 × 10²¹ V/m² where it is small.", "The remaining notes are on the crystal's structure and ground state.", "The crystal lies 11 meV per atom above another structure of this formula, a measured one (COD 1542132) in space group P4_132."]}, "run_times": {"this_property": ["r²SCAN single point with electric field gradients (6 atoms, 3,087 k-points): 4 s on 16 vCPUs (AMD EPYC).", "r²SCAN single point with electric field gradients (6 atoms, 1,600 k-points): 7 s on 4 vCPUs (AMD EPYC).", "Together these used 92 vCPU-seconds."]}}